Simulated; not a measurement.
{"formula": "CoNi2Rh", "space_group": "I-4m2", "property": "Bader charges", "method": {"name": "r²SCAN, with Bader's analysis of the density", "program": "our DFT code", "known_error": "In our tests on over 100 crystals, our DFT code's and VASP's mean charges of an element differed by 0.01 e in the median, and by about 0.3 e at most, in perchlorates, where our DFT code's match a calculation with all the electrons."}, "notes": ["A Bader charge is not an oxidation state: in a salt it's usually smaller, and in an alloy it also counts how the atoms share the space.", "Our own script averages the atoms' charges, and gives any maximum of the density on a bond between two like atoms of a non-metal or metalloid to those atoms.", "Electrons between the atoms, as in an electride, count as an atom's unless the density has a maximum there.", "The remaining notes are on the crystal's structure and ground state.", "r²SCAN can give a metal moments that are too large, or that the real one lacks, and can choose the wrong order."], "caution": "The crystal's structure or ground state is in some doubt; see the notes after the results.", "structure": {"cell": {"a": 3.655, "c": 6.972}, "sites": [["Co", "2a", 0, 0, 0], ["Ni", "2b", 0, 0, 0.5], ["Ni", "2c", 0, 0.5, 0.25], ["Rh", "2d", 0, 0.5, 0.75]], "relaxed_in": "r²SCAN", "starting_structure": "a calculated one from the Alexandria database"}, "values": {"mean_charges_e": {"Co": 0.34, "Ni": 0.04, "Rh": -0.41}, "mean_basin_volumes_Å3": {"Co": 10.3, "Ni": 10.7, "Rh": 14.8}}, "ground_state": {"method": "r²SCAN", "program": "our DFT code", "energy_above_hull_meV_per_atom": 0, "magnetic_order": "ferromagnetic"}, "notes_on_the_results": {"notes": ["The remaining notes are on the crystal's structure and ground state.", "The ground state leaves out spin–orbit coupling, which is strong on Rh, and can change or remove the moments, and with them the order and any gap."]}, "run_times": {"this_property": ["Our DFT code, r²SCAN single point with Bader charges (4 atoms, 4,500 k-points, spin-polarised): 2.9 min on 4 vCPUs (Intel Xeon)."]}}